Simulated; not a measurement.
{"formula": "CsRbAuAs", "space_group": "Ama2", "property": "refractive index and optical absorption", "method": {"name": "r²SCAN+rVV10 by independent particles, moved to HSE06's gap, without excitons, local fields, phonons or spin–orbit coupling", "program": "dft", "known_error": "In our tests on 54 crystals with direct gaps over 1.2 eV, it missed the refractive index measured below the gap by 3% on average, while Abbe numbers were about a quarter too high, and absorption near the edge was often only half the measured."}, "notes": ["If p, d or f levels of Au form a band edge, spin–orbit coupling mixes them, which can brighten a weak or forbidden transition, though not one that parity forbids, and can shrink the spread between polarisations.", "The onsets share the error of HSE06's gap. In our tests on 150 semiconductors to which it gave 1 to 4 eV, HSE06 missed the measured gap by 0.3 eV on average, and was up to about 1 eV too narrow in ionic ones.", "The remaining notes are on the crystal's structure and ground state.", "The gap in r²SCAN+rVV10 is typically 20 to 30% too narrow, by our tests."], "caution": "Some of these results are doubtful; see the notes after them.", "structure": {"cell": {"a": 6.514, "b": 7.768, "c": 10.679}, "sites": [["Cs", "4b", 0.25, 0.1531, 0], ["Rb", "4b", 0.25, 0.1553, 0.3408], ["Au", "4a", 0, 0, 0.6754], ["As", "4b", 0.25, 0.2436, 0.6671]], "relaxed_in": "r²SCAN+rVV10", "starting_structure": "a calculated one from the Open Quantum Materials Database"}, "values": {"refractive_index_at_long_wavelengths": 2.62, "electronic_permittivity": 6.87, "refractive_index_at_589_nm": 3.26, "refractive_index_at_589_nm_by_polarisation": {"along a": 3.59, "along b": 3.52, "along c": 2.57}, "birefringence_at_long_wavelengths": 0.485, "birefringence_at_589_nm": 1.011, "abbe_number": null, "onset_of_direct_absorption_at_1_per_μm_eV": 1.84, "onset_above_band_gap_eV": 0.24, "onset_of_direct_absorption_at_10_per_μm_eV": 2.23, "direct_absorption_at_589_nm_per_μm": 4.2, "efficiency_of_an_ideal_solar_cell_0.5_μm_thick_by_direct_absorption_percent": 25.0}, "ground_state": {"method": "r²SCAN+rVV10", "program": "dft", "energy_above_hull_meV_per_atom": 7, "magnetic_order": "none"}, "notes_on_the_results": {"notes": ["Every transition is moved up by 0.34 eV, which makes the least direct gap 1.60 eV, as in HSE06. That is also its band gap.", "The transition across r²SCAN+rVV10's least direct gap, at Γ, is weak: its Kane energy 2|p|²/m is 0.36 eV, as a mean over polarisations (0.00 along a, 0.00 along b and 1.1 along c). The first transition at that point whose mean Kane energy is 1 eV or more lies 1.15 eV higher.", "Some polarisation reaches 1 per μm at 1.63 eV, and at 2.12 eV all of them do, a spread of 0.49 eV. By axis, it is first reached at 2.12 eV along a, 1.85 eV along b and 1.63 eV along c.", "Up to 9 eV, the mean ε₂, smoothed by 0.1 eV, has peaks of 11 at 3.4 eV and 6.2 at 5.4 eV.", "Light of 589 nm lies above the direct gap, so the index there is the real part of a complex one, which we haven't tested and which can change fast with the wavelength. The mean index doesn't rise from 656 nm to 486, where it is 3.14 and 3.10, so it has no Abbe number.", "Sunlight (AM1.5G) offers 25.4 mA/cm² above the band gap of 1.60 eV, of which a film 500 nm thick on a mirror, with no reflection at its front, absorbs 21.0. With only the radiative loss of a perfect absorber with that gap, a film's efficiency would be 25.0%.", "Spin–orbit coupling, which is left out, narrows the least direct gap by 0.07 eV, and may move the onsets by as much.", "The remaining notes are on the crystal's structure and ground state.", "Another structure of this formula, one from OQMD in space group P2_1/m, lies 5 meV per atom below the crystal."]}, "run_times": {"this_property": ["HSE06 single point with band energies (8 atoms, 64 k-points, bands at 1 k-point): 30 s on 16 vCPUs (Intel Xeon).", "r²SCAN+rVV10 single point with independent-particle optics (8 atoms, 72 k-points, 36-point k-mesh for the optics, 99 bands, k·p interpolation between the k-points): 82 s on 4 vCPUs (Intel Xeon).", "r²SCAN+rVV10 single point with independent-particle optics (8 atoms, 72 k-points, 1 k-point for the optics, 14 empty bands): 44 s on 4 vCPUs (Intel Xeon).", "Together these used 16 vCPU-minutes."]}}